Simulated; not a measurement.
{"formula": "CuAs2O4", "space_group": "P4_2/mbc", "property": "the elastic constants, and the bulk, shear and Young's moduli", "method": {"name": "small strains, starting from the crystal as relaxed in RPBE", "program": "our DFT code", "run_in": "RPBE", "as_run": ["Our DFT code strained the relaxed crystal, in RPBE."], "by_quantity": ["bulk modulus: RPBE, Hill's mean"], "in_general": "The cell is strained slightly along each independent direction, its atoms are relaxed, and the elastic constants are read from the stresses, in the ground state's own method and magnetic order. The moduli are Hill's means for a dense polycrystal at 0 K. They say how a perfect crystal gives at first, and nothing of when it yields or breaks. Our DFT code, VASP or ABINIT gives the forces and stresses, and our own scripts fit the constants to them. Outside our DFT code they also relax the atoms, and they correct VASP's stress for its cutoff.", "caveats": ["The moduli of chains, molecules or separate atoms can depend strongly on how dispersion forces are treated. In our tests on seven such crystals, rVV10 multiplied r²SCAN's bulk modulus by 1.0 to 2.1, most in a noble gas and least in those with hydrogen bonds."]}, "notes": ["Our DFT code strained the relaxed crystal, in RPBE.", "The moduli of chains, molecules or separate atoms can depend strongly on how dispersion forces are treated. In our tests on seven such crystals, rVV10 multiplied r²SCAN's bulk modulus by 1.0 to 2.1, most in a noble gas and least in those with hydrogen bonds."], "caution": "Some of these results are doubtful; see the notes after them.", "values": {"bulk_modulus_in_GPa": 6, "shear_modulus_in_GPa": 4, "Young's_modulus_in_GPa": 10}, "structure": {"cell": {"a": 10.594, "c": 5.717}, "sites": [["Cu", "4d", 0, 0.5, 0.25], ["As", "8h", 0.1365, 0.2486, 0], ["O", "8g", 0.2534, 0.7534, 0.25], ["O", "8h", 0.0904, 0.4143, 0]], "relaxed_in": "RPBE", "starting_structure": "a measured one from the Crystallography Open Database"}, "notes_on_the_results": {"notes": ["Elastic constants in GPa (atoms relaxed under strains of about 1%, x along a and y in the plane of a and b): C₁₁ = 2.1, C₁₂ = 0.8, C₁₃ = 0.7, C₃₃ = 93.0, C₄₄ = 0.7, C₆₆ = 1.7.", "A polycrystal, by Hill's mean: bulk modulus 6.4 GPa, shear modulus 4.0 GPa, Young's modulus 9.8 GPa, Poisson's ratio 0.24. The crystal is so anisotropic that the mean is only a rough guide, since Reuss's and Voigt's bounds put the bulk modulus between 1.5 and 11.3 GPa and the shear modulus between 1.0 and 7.0 GPa."]}, "run_times": {"this_calculation": ["Our DFT code, RPBE relaxation in a fixed cell for the elastic constants, 5 runs (28 atoms, 80 k-points, spin-polarised): from 52 s (1 step) to 11 min (9 steps) on 16 vCPUs (Intel Xeon), summing to 22 min.", "Our DFT code, RPBE single point for the elastic constants (28 atoms, 80 k-points, spin-polarised): 30 s on 16 vCPUs (AMD EPYC).", "Together these used 5.9 vCPU-hours."]}}